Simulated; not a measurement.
{"formula": "C12H20N2O2", "space_group": "P-1", "property": "orbital make-up of the electronic states", "method": {"name": "r²SCAN+rVV10, with Löwdin's projections of the states", "program": "our DFT code", "known_error": "In our tests on 61 crystals, our DFT code and VASP agreed within 0.05 eV on a centre and 1 point on a share nine times in ten, but another choice of orbitals often changes a share by 10 to 60% of itself, and typically moves a centre by 0.1 eV, or by 0.3 for an early metal's d and 0.7 for a metal's p."}, "notes": ["Our DFT code projects the states on free atoms' orbitals, made orthogonal by Löwdin's method, and our own script averages over energy, so counts and shares are approximate.", "A shell's centre is the mean energy of the middle 80% of its filled states, over all its element's atoms, and its marks are the means around their 10% and 90% points. Its count includes its share of the bonds, so a formally empty shell has one too.", "Energies are from the valence-band top, and states are counted down to −12 eV. A shell may have gaps between its marks, so its centre is a mean and needn't be a level. Weight in a distant band can pull a mark far out, and the centre too.", "The shares of the highest filled and the lowest empty state are means over any states that are degenerate with them. Those within 0.3 eV can differ, since a flatter band nearby can outweigh that state.", "The rest of the states lies in shells that aren't named, such as most elements' outer s, or in no orbital, as between the atoms.", "The remaining notes are on the crystal's structure and ground state.", "In a crystal of molecules, the gap in r²SCAN+rVV10 was typically 35 to 45% narrower than by G₀W₀ in our tests."], "caution": "Some of these results are doubtful; see the notes after them.", "values": {"filled_shells": {"C 2p": {"electrons_per_atom": 2.8, "centre_eV": -5.34, "lower_mark_eV": -9.0, "upper_mark_eV": -2.8}, "H 1s": {"electrons_per_atom": 0.7, "centre_eV": -5.54, "lower_mark_eV": -10.4, "upper_mark_eV": -3.0}, "O 2p": {"electrons_per_atom": 4.6, "centre_eV": -4.02, "lower_mark_eV": -7.4, "upper_mark_eV": -1.4}, "N 2p": {"electrons_per_atom": 3.5, "centre_eV": -5.93, "lower_mark_eV": -11.0, "upper_mark_eV": -0.9}}, "shares_within_0.3_eV_of_the_valence_band_top_percent": {"C 2p": 50, "N 2p": 38, "O 2p": 6, "H 1s": 4, "the rest": 2}, "shares_within_0.3_eV_of_the_conduction_band_bottom_percent": {"C 2p": 56, "O 2p": 27, "N 2p": 12, "H 1s": 2, "the rest": 3}, "shares_of_the_highest_filled_state_percent": {"C 2p": 50, "N 2p": 39, "O 2p": 5, "H 1s": 4, "the rest": 2}, "shares_of_the_lowest_empty_state_percent": {"C 2p": 57, "O 2p": 26, "N 2p": 13, "H 1s": 2, "the rest": 2}}, "structure": {"cell": {"a": 4.804, "b": 9.708, "c": 12.911, "alpha": 97.16, "beta": 92.05, "gamma": 102.58}, "sites": [["C", "2i", 0.0122, 0.0885, 0.1762], ["C", "2i", 0.0228, 0.7932, 0.7396], ["C", "2i", 0.1928, 0.2085, 0.5954], ["C", "2i", 0.236, 0.1446, 0.102], ["C", "2i", 0.2402, 0.8434, 0.6622], ["C", "2i", 0.2463, 0.7168, 0.0668], ["C", "2i", 0.3054, 0.4295, 0.7324], ["C", "2i", 0.3258, 0.1578, 0.5044], ["C", "2i", 0.4215, 0.6144, 0.4238], ["C", "2i", 0.4427, 0.7376, 0.5096], ["C", "2i", 0.4578, 0.7202, 0.1582], ["C", "2i", 0.4781, 0.5712, 0.1783], ["H", "2i", 0.071, 0.0022, 0.2131], ["H", "2i", 0.0331, 0.6565, 0.0799], ["H", "2i", 0.0839, 0.7074, 0.7767], ["H", "2i", 0.0869, 0.6389, 0.5714], ["H", "2i", 0.0892, 0.3807, 0.7508], ["H", "2i", 0.1777, 0.2299, 0.0642], ["H", "2i", 0.1831, 0.2547, 0.3034], ["H", "2i", 0.1936, 0.9579, 0.8675], ["H", "2i", 0.1848, 0.9315, 0.6269], ["H", "2i", 0.2634, 0.0617, 0.0404], ["H", "2i", 0.2279, 0.824, 0.0551], ["H", "2i", 0.2491, 0.0544, 0.4586], ["H", "2i", 0.2681, 0.5105, 0.1949], ["H", "2i", 0.31, 0.5383, 0.7177], ["H", "2i", 0.3111, 0.6666, -0.0062], ["H", "2i", 0.3302, 0.2193, 0.8566], ["H", "2i", 0.4439, 0.1887, 0.1442], ["H", "2i", 0.3926, 0.7771, 0.2286], ["H", "2i", 0.4547, 0.8837, 0.7009], ["H", "2i", 0.4603, 0.4869, 0.8925], ["O", "2i", -0.0187, 0.1526, 0.6374], ["O", "2i", 0.2391, 0.5033, 0.4103], ["N", "2i", 0.25, 0.7272, 0.5806], ["N", "2i", 0.3554, 0.3483, 0.6358]], "relaxed_in": "r²SCAN+rVV10", "starting_structure": "a measured one from the Crystallography Open Database"}, "ground_state": {"method": "r²SCAN+rVV10", "program": "our DFT code", "energy_above_hull_meV_per_atom": 108, "magnetic_order": "none"}, "notes_on_the_results": {"notes": ["What a shell has below the lowest energy that is counted, as in the 2s bands of N, O and F, is left out, so its count can be short. That limit may run through a band here, so the marks and centres of H 1s and N 2p may depend on it.", "The remaining notes are on the crystal's structure and ground state.", "Its volume ends 7% smaller than in the measured structure from which it began. The calculation leaves out thermal and zero-point expansion."]}, "run_times": {"this_property": ["Our DFT code, r²SCAN+rVV10 single point with density of states (72 atoms, 54 k-points, 360-point k-mesh for the density of states): 3.3 min on 16 vCPUs (Intel Xeon)."]}}